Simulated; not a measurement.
{"material": "Fm-3m Pt(111) on Fd-3m ScNi₂(111)", "family": "joints between two conductors", "design": {"substrate": "ScNi2", "film": "Pt", "fit": 1}, "method": "One abrupt interface between two stoichiometric slabs in vacuum, at 0 K, with the film strained to the substrate. Indices are on the axes of each space group's standard setting. Each crystal was relaxed beforehand in r²SCAN+rVV10 in VASP. The learned potential PET-MAD ranked its faces and endings, and with D3 chose the arrangement, and but for magnetic metals and some other magnets set the film's thinning and inner displacements and each slab's far face, which DFT holds as they are. r²SCAN+rVV10 in our DFT code (PAW, 480 eV, dipole correction) relaxed up to 6 Å on each side of the interface, and the same atoms of each slab alone, for up to three pairs of endings. The values are those of the pair with the highest work of separation less the cost of its two cuts, which is the potential's less what the bare slabs gain in DFT.", "check_against_measurements": {"summary": "The works were compared with published values for 30 pairs. The 6 pairs of solid elements, whose values rest on estimated surface energies, were 0.27 J/m² off (root mean square), but the 24 of a metal on a carbide, nitride or boride, mostly measured as liquid drops and then raised by 28% (the median by which the solid metals' calculated surface energies exceed their liquids' measured surface tensions), were 1.3 J/m² too high on average, and their differences hardly beat predicting none (1.15 against 1.26 J/m²). The work functions of 41 faces, nearly all of elements, were 0.31 eV off, and 0.11 eV too low on average. Works between other compounds, and the distance, are unchecked. About a fifth of the library was added after this comparison: most of its magnets, ordered alloys and semimetals, every crystal of over 24 atoms, and those with Pr, Nd or a noble gas.", "properties": {"work of separation": {"bar": "missed, with an error in a change of 1.18 J/m², against a bar of 0.45 and 1.44 for predicting no change", "least_change_taken_as_resolved": "1.45 J/m²"}, "contact potential": {"bar": "missed, with an error in a change of 0.41 eV, against a bar of 0.30 and 0.82 for predicting no change", "least_change_taken_as_resolved": "0.45 eV"}}}, "warnings": ["Nothing tests how far the two crystals would react in time, or whether this interface could be grown. Other faces, endings or oxygen contents can give very different values."], "substrate": {"formula": "ScNi2", "space_group": "Fd-3m", "lattice_lengths_A": [6.838, 6.838, 6.838], "face": "(111)", "cells_in_the_ending": 1, "outer_planes_before_relaxing": "Sc, Ni at 0.5 Å, Sc at 1.0 Å, Ni₃ at 2.5 Å", "on_the_relaxed_bare_face": "each element's outermost atom lies at a depth of 0.0 Å for Sc and 0.5 Å for Ni", "bare_work_function_eV": 3.78}, "film": {"formula": "Pt", "space_group": "Fm-3m", "lattice_lengths_A": [3.935, 3.935, 3.935], "face": "(111)", "cells_in_the_ending": 1, "outer_planes_before_relaxing": "Pt, Pt at 2.3 Å", "note": "The lattice lengths are the unstrained crystal's, and the bare levels the strained film's.", "bare_work_function_eV": 5.84}, "fit": "3 cells of Pt(111) on 1 of ScNi₂(111), with [11-2] along [10-1], in 20.2 Å² and 36 atoms; the film is strained by +0.3% and +0.3% in the plane and −0.3% along its normal", "values": {"work_of_separation_J_per_m2": 5.41, "shortest_distance_across_A": 2.58, "contact_potential_eV": 2.06}, "standard_errors": {}, "definitions": {"work_of_separation_J_per_m2": "The energy to part the interface into two relaxed slabs, with the film still strained.", "shortest_distance_across_A": "The shortest distance between an atom of the substrate and one of the film.", "contact_potential_eV": "The film's work function less the substrate's, on the bare faces that join."}, "search": ["the learned potential PET-MAD, with D3's dispersion, relaxed 30 placings of 3 pairs of endings, and has a work of separation of 5.46 J/m² for this one", "ScNi₂ ends, before relaxing and in one cell of its face, in Sc, Ni at 0.5 Å, Sc at 1.0 Å, Ni₃ at 2.5 Å"], "other_endings": ["in the same DFT with ScNi₂ ending in Ni₃, Sc at 1.5 Å, Ni at 2.0 Å, Sc at 2.5 Å, which ranks 0.75 J/m² behind: contact potential +1.06 eV and work of separation 4.69 J/m², with a bare work function of 4.78 eV for ScNi₂ and Pt–Ni nearest across (its joined cell's furthest atom, of Pt, moved 0.42 Å)", "in the same DFT with ScNi₂ ending in Sc, Ni₃ at 1.5 Å, Sc at 3.0 Å, which ranks 1.70 J/m² behind: contact potential +3.08 eV and work of separation 3.91 J/m², with a bare work function of 2.76 eV for ScNi₂ and Pt–Sc nearest across (its joined cell's furthest atom, of Pt, moved 1.75 Å; less sure, for a rearranged joined cell and the start of a reaction or of mixing)"], "bonding": "shortest distance across 2.58 Å (Pt–Sc, the film's atom first); contacts within 1.17 times their covalent radii and 0.7 Å of both atoms' shortest: Pt–Sc 29.6 per nm² at 2.58–2.95 Å, Pt–Ni 14.8 per nm² at 2.60 Å", "structure": {"cell_A": [[4.835, 0.0, 0.0], [-2.418, 4.187, 0.0], [0.0, 0.0, 38.4]], "symbols": "Ni Ni Ni Sc Ni Sc Ni Ni Ni Sc Ni Sc Ni Ni Ni Sc Ni Sc Pt Pt Pt Pt Pt Pt Pt Pt Pt Pt Pt Pt Pt Pt Pt Pt Pt Pt", "substrate_atoms": 18, "positions_from_the_learned_potential_A": [[1.22, 2.08, 7.6], [3.61, 2.08, 7.6], [2.42, 0.02, 7.6], [2.42, 4.18, 8.72], [-0.0, 2.79, 9.47], [2.42, 1.39, 9.9], [-1.21, 3.49, 11.4], [1.21, 3.49, 11.4], [0.0, 1.39, 11.4], [2.42, 1.4, 12.84], [0.0, 0.0, 13.35], [0.01, 2.79, 13.88], [3.62, 0.71, 15.3], [1.23, 0.7, 15.29], [2.42, 2.77, 15.29], [0.01, 2.79, 16.95], [2.42, 1.39, 17.32], [-2.41, 4.18, 17.5], [1.62, 2.78, 30.8], [2.43, 1.38, 28.52], [0.82, 4.17, 26.28], [1.62, 2.79, 24.04], [2.42, 1.39, 21.8], [-1.56, 2.72, 19.41], [-0.8, 4.18, 30.8], [0.01, 2.78, 28.52], [0.82, 1.38, 26.28], [-0.81, 4.17, 24.04], [0.01, 2.79, 21.77], [0.73, 4.18, 19.41], [-0.8, 1.38, 30.8], [-2.41, 4.17, 28.52], [-1.6, 2.78, 26.28], [-0.79, 1.38, 24.04], [-2.41, 4.18, 21.72], [0.85, 1.47, 19.41]], "relaxed_positions_A": [[1.22, 2.08, 7.6], [3.61, 2.08, 7.6], [2.42, 0.02, 7.6], [2.42, 4.18, 8.72], [-0.0, 2.79, 9.47], [2.42, 1.39, 9.9], [-1.21, 3.49, 11.4], [1.21, 3.49, 11.4], [0.0, 1.39, 11.4], [2.42, 1.4, 12.84], [-0.0, -0.0, 13.36], [-0.0, 2.79, 13.89], [3.6, 0.72, 15.3], [1.24, 0.71, 15.29], [2.41, 2.77, 15.29], [0.01, 2.79, 16.93], [2.42, 1.4, 17.36], [-2.41, 4.18, 17.48], [1.61, 2.79, 30.78], [2.42, 1.39, 28.5], [0.81, 4.18, 26.26], [1.61, 2.78, 24.03], [2.42, 1.39, 21.79], [-1.55, 2.72, 19.42], [-0.8, 4.18, 30.78], [0.0, 2.78, 28.5], [0.81, 1.39, 26.26], [-0.82, 4.17, 24.02], [0.01, 2.79, 21.76], [0.73, 4.19, 19.42], [-0.8, 1.39, 30.78], [-2.41, 4.18, 28.5], [-1.61, 2.78, 26.26], [-0.8, 1.38, 24.02], [-2.41, 4.18, 21.72], [0.85, 1.47, 19.43]], "largest_force_eV_per_A": 0.009}, "run_times": ["structure search with the learned potential PET-MAD and D3 (36 atoms): 143 s on 16 vCPUs (AMD EPYC).", "r²SCAN+rVV10 relaxation of a slab in our DFT code, 7 runs (18 to 36 atoms): 24 to 219 s each on 16 vCPUs (AMD EPYC, Intel Xeon).", "r²SCAN+rVV10 single point of a slab in our DFT code, 7 runs (18 to 36 atoms): 20 to 147 s each on 16 vCPUs (AMD EPYC, Intel Xeon)."]}